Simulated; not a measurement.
{"formula": "KAg2PS4", "space_group": "I-42m", "property": "an insulator's gap by self-consistent GW, the same whatever the starting functional", "method": {"name": "QSGW, starting from the crystal as relaxed in r²SCAN", "program": "VASP 6.6.1; our DFT code", "as_run": ["QSGW, by VASP on top of our DFT code's G₀W₀, on the structure that r²SCAN relaxed in our DFT code, without spin–orbit coupling or phonons. Starting from HSE06, the levels and orbitals are iterated in both G and the screening."], "by_quantity": ["band gap, least direct gap: QSGW"], "in_general": "Quasiparticle self-consistent GW iterates the levels and orbitals until they reproduce themselves, so it doesn't depend on the starting functional. Its screening lacks the attraction between electrons and holes and is too weak, so its gaps were 0.55 eV wider than measured ones on average over 154 crystals (Großmann and colleagues, 2025). Spin–orbit coupling and phonons, which both narrow gaps, are left out. Our DFT code calculates the first step and VASP the further cycles. Our own scripts extrapolate the first step in plane waves and k-points, add the cycles' change, corrected for their coarse mesh, and interpolate onto denser bands."}, "notes": ["QSGW, by VASP on top of our DFT code's G₀W₀, on the structure that r²SCAN relaxed in our DFT code, without spin–orbit coupling or phonons. Starting from HSE06, the levels and orbitals are iterated in both G and the screening."], "values": {"band_gap_by_QSGW_in_eV": 3.13, "least_direct_gap_by_QSGW_in_eV": 3.85}, "structure": {"cell": {"a": 6.632, "c": 8.247}, "sites": [["K", "2a", 0, 0, 0], ["Ag", "4d", 0, 0.5, 0.25], ["P", "2b", 0, 0, 0.5], ["S", "8i", 0.1813, 0.1813, 0.3601]], "relaxed_in": "r²SCAN", "starting_structure": "a measured one from the Crystallography Open Database"}, "notes_on_the_results": {"notes": ["Band gap by QSGW: 3.13 eV, indirect, from the zone-boundary point k = (0, 0, 1) to Γ. The least direct gap is 3.85 eV, at the zone-boundary point k = (0, 0, 1). Here k is in the reciprocal axes of the conventional cell.", "Between the two edge states HSE06 gives a gap of 2.28 eV, one step of GW from it gives 2.77 and QSGW gives 3.13."], "on_the_method": {"caveats": ["The numerical error is about ±0.09 eV, its largest part from the first step's extrapolations."], "uncertainty_of_the_calculation": {"band gap": "0.09 eV"}}}, "run_times": {"this_calculation": ["Our DFT code, G₀W₀@HSE06 quasiparticle energies with their ground state, 2 runs (8 atoms, 450 bands, 100 eV screening cutoff): 32 s (16 k-points) and 62 s (32 k-points) on 4 vCPUs (AMD EPYC).", "Our DFT code, G₀W₀@r²SCAN quasiparticle energies with their ground state, 4 runs (8 atoms, 4 k-points): from 13 s (911 bands, 165 eV screening cutoff) to 34 s (1,765 bands, 260 eV screening cutoff) on 4 vCPUs, summing to 92 s.", "Our DFT code, r²SCAN single point with band energies (8 atoms, 75 k-points, bands at 5 k-points): 7 s on 4 vCPUs (Intel Xeon)."]}}